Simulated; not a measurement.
{"formula": "MgPd3", "space_group": "I4/mmm", "property": "Raman spectrum", "method": {"name": "harmonic modes at Γ, from force constants by perturbation theory in r²SCAN", "program": "The DFT code, with our own scripts for the modes and their symmetries", "known_error": "In our tests on 8 metals, half of 23 measured Raman lines were met within 2.1%, but three were 13 to 15% off."}, "notes": ["The lines' areas aren't calculated.", "The k-points can move a metal's low modes far: in our tests a denser mesh raised one by half in one metal, and made a large imaginary one real in another."], "caution": "Some of these results are doubtful; see the notes after them.", "structure": {"cell": {"a": 3.93, "c": 15.742}, "sites": [["Mg", "4e", 0, 0, 0.1234], ["Pd", "4c", 0, 0.5, 0], ["Pd", "4d", 0, 0.5, 0.25], ["Pd", "4e", 0, 0, 0.3746]], "relaxed_in": "r²SCAN", "starting_structure": "a calculated one from the Materials Project"}, "values": {"lines_allowed_by_symmetry": 6, "strongest_line_cm-1": null, "strongest_line_percent_of_area": null, "strongest_line_efficiency_1e-9_per_cm_per_sr": null, "total_efficiency_1e-9_per_cm_per_sr": null, "lines": [{"frequency_cm-1": 113, "symmetry": "Eg", "kinetic_energy_and_motion": "Pd 93%"}, {"frequency_cm-1": 122, "symmetry": "B1g", "kinetic_energy_and_motion": "Pd 100%"}, {"frequency_cm-1": 155, "symmetry": "A1g", "kinetic_energy_and_motion": "Pd 99%"}, {"frequency_cm-1": 165, "symmetry": "Eg", "kinetic_energy_and_motion": "Pd 92%"}, {"frequency_cm-1": 249, "symmetry": "Eg", "kinetic_energy_and_motion": "Mg 85%, Pd 15%"}, {"frequency_cm-1": 250, "symmetry": "A1g", "kinetic_energy_and_motion": "Mg 99%"}], "optical_modes_by_where_symmetry_allows_them": {"Raman": "2A1g + B1g + 3Eg", "infrared": "3A2u + 4Eu", "neither Raman nor infrared": "B2u"}}, "ground_state": {"method": "r²SCAN", "program": "dft", "energy_above_hull_meV_per_atom": 0, "magnetic_order": "none"}, "notes_on_the_results": {"notes": ["In r²SCAN the crystal has no gap, so any laser would be in resonance.", "A separate calculation of its harmonic spectrum, by frozen waves, found no imaginary mode at its own wavevectors."]}, "run_times": {"this_property": ["r²SCAN DFPT Γ-point phonons with their ground state (8 atoms, 800 k-points): 13 min on 16 vCPUs (AMD EPYC)."]}}